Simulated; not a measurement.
{"formula": "LaCu3S3", "space_group": "R-3", "property": "phonon spectrum", "method": {"name": "harmonic phonons by finite displacements in r²SCAN", "program": "The DFT code for the forces and phonopy 4.13 for the interpolation, with our own scripts for the force constants and sums", "known_error": "In our tests of r²SCAN on insulators without moments, the highest optical frequency at Γ, without any longitudinal shift, was typically 1.3% from the measured one (91 crystals) and the entropy at 298 K 1.2% (62), with nine in ten within about 6 and 4%, but one soft polar mode was 30% too low."}, "notes": ["The force constants are from frozen waves at 4 distinct wavevectors, on a superlattice that is at least 13 Å across.", "The LO–TO splitting is from Born charges and ε∞ found by perturbation theory with r²SCAN.", "The sums over the modes are given whether or not the crystal survives to each temperature, and leave out anharmonicity and thermal expansion.", "An instability between the calculated wavevectors could be missed, as could a weak one to a uniform strain.", "The Debye temperature is that of a Debye spectrum with the same mean frequency, and can lie far from the usual one, which rests on the sound waves.", "The dispersion's lines are in the reciprocal axes of the conventional cell, and run from Γ up to the wave that doubles the primitive cell. A point with * is interpolated, which is least sure for the lowest branches, and can make a real mode imaginary. At ζ = 0 the longitudinal modes have their shift for that direction.", "Wavevectors q are in the reciprocal axes of the conventional cell.", "The remaining notes are on the crystal's structure and ground state.", "r²SCAN puts Cu's and Ag's filled d levels too high, so such a compound's gap is typically 0.6 to 1.1 eV too narrow, and can close."], "values": {"has_imaginary_modes": false, "highest_frequency_cm-1": 328, "optical_frequencies_at_gamma_cm-1": [68, 68, 82, 82, 84, 84, 86, 90, 94, 97, 100, 100, 100, 106, 106, 111, 111, 112, 135, 135, 149, 198, 208, 208, 225, 225, 253, 253, 254, 254, 254, 272, 289, 289, 297, 297, 299, 313, 318], "frequencies_at_zone_boundary_cm-1": {"q = (0, 0, 3/2)": [35, 35, 59, 59, 85, 85, 86, 89, 92, 92, 95, 96, 97, 99, 99, 100, 101, 101, 111, 112, 112, 135, 135, 139, 209, 209, 228, 228, 235, 250, 251, 251, 252, 252, 282, 289, 289, 295, 299, 299, 318, 328], "q = (1/2, 0, 1/2)": [50, 61, 68, 70, 76, 76, 80, 82, 83, 87, 91, 93, 95, 96, 101, 102, 105, 106, 108, 112, 123, 126, 136, 141, 214, 218, 224, 227, 228, 242, 250, 255, 260, 270, 270, 278, 282, 295, 299, 306, 308, 317], "q = (0, 1/2, 1)": [60, 63, 72, 74, 75, 76, 81, 82, 83, 87, 91, 92, 94, 97, 101, 101, 107, 108, 109, 112, 120, 126, 134, 138, 214, 221, 225, 232, 235, 238, 250, 259, 261, 266, 266, 278, 281, 298, 302, 303, 307, 317]}, "dispersion_cm-1": {"(ζ, 0, 0)": {"ζ = 0": [0, 0, 0, 68, 68, 82, 84, 84, 84, 86, 90, 94, 97, 100, 100, 100, 106, 108, 111, 111, 112, 135, 135, 149, 198, 208, 225, 225, 234, 253, 254, 254, 254, 270, 272, 289, 297, 297, 297, 299, 313, 318], "ζ = 3/4*": [46, 54, 66, 73, 76, 78, 83, 84, 86, 89, 91, 93, 95, 96, 98, 101, 103, 107, 109, 113, 117, 131, 135, 141, 214, 217, 223, 228, 234, 242, 247, 252, 259, 265, 276, 280, 289, 291, 299, 304, 316, 319], "ζ = 3/2": [60, 63, 72, 74, 75, 76, 81, 82, 83, 87, 91, 92, 94, 97, 101, 101, 107, 108, 109, 112, 120, 126, 134, 138, 214, 221, 225, 232, 235, 238, 250, 259, 261, 266, 266, 278, 281, 298, 302, 303, 307, 317]}, "(ζ, ζ, 0)": {"ζ = 0": [0, 0, 0, 68, 68, 82, 84, 84, 84, 86, 90, 94, 97, 100, 100, 100, 106, 108, 111, 111, 112, 135, 135, 149, 198, 208, 225, 225, 234, 253, 254, 254, 254, 270, 272, 289, 297, 297, 297, 299, 313, 318], "ζ = 1/3*": [60, 64, 66, 68, 73, 74, 80, 82, 83, 85, 91, 92, 96, 97, 101, 102, 105, 107, 108, 117, 120, 129, 132, 140, 218, 221, 222, 226, 233, 238, 256, 257, 258, 264, 266, 277, 289, 295, 303, 305, 307, 312], "ζ = 1/2": [60, 63, 72, 74, 75, 76, 81, 82, 83, 87, 91, 92, 94, 97, 101, 101, 107, 108, 109, 112, 120, 126, 134, 138, 214, 221, 225, 232, 235, 238, 250, 259, 261, 266, 266, 278, 281, 298, 302, 303, 307, 317]}, "(0, 0, ζ)": {"ζ = 0": [0, 0, 0, 68, 68, 82, 82, 84, 84, 86, 90, 94, 97, 100, 100, 100, 106, 106, 111, 111, 112, 135, 135, 150, 208, 208, 225, 225, 244, 253, 253, 254, 254, 254, 289, 289, 296, 297, 297, 299, 313, 318], "ζ = 3/4*": [24, 24, 63, 64, 64, 82, 82, 86, 90, 90, 90, 94, 97, 99, 99, 100, 104, 104, 111, 111, 112, 135, 135, 146, 209, 209, 226, 226, 240, 252, 252, 252, 253, 253, 288, 289, 289, 296, 299, 299, 316, 324], "ζ = 3/2": [35, 35, 59, 59, 85, 85, 86, 89, 92, 92, 95, 96, 97, 99, 99, 100, 101, 101, 111, 112, 112, 135, 135, 139, 209, 209, 228, 228, 235, 250, 251, 251, 252, 252, 282, 289, 289, 295, 299, 299, 318, 328]}}, "density_of_states": {"bin_width_cm-1": 20, "percent_of_modes": [0, 1, 3, 11, 20, 14, 7, 2, 0, 0, 4, 9, 8, 7, 7, 8, 0]}, "mean_frequency_cm-1": 167, "mean_frequency_by_element_cm-1": {"La": 116, "Cu": 103, "S": 248}, "debye_temperature_of_the_mean_frequency_K": 320, "widest_gap_cm-1": 48, "branch_groups": [{"branches": 24, "range_cm-1": [0, 150], "kinetic_energy_percent": {"Cu": 69, "La": 23}}, {"branches": 18, "range_cm-1": [198, 328], "kinetic_energy_percent": {"S": 90}}], "zero_point_energy_meV_per_atom": 31.1, "vibrational_free_energy_meV_per_atom": {"50 K": 30, "100 K": 26, "200 K": 5, "298 K": -26, "600 K": -165, "1000 K": -408}, "vibrational_entropy_J_per_K_mol_atoms": {"50 K": 4.4, "100 K": 12.8, "200 K": 26.0, "298 K": 35.0, "600 K": 51.8, "1000 K": 64.4}, "isochoric_heat_capacity_J_per_K_mol_atoms": {"50 K": 8.4, "100 K": 15.9, "200 K": 21.7, "298 K": 23.3, "600 K": 24.5, "1000 K": 24.8}, "isochoric_specific_heat_at_298_K_J_per_g_K": 0.384, "mean_on_site_force_constant_N_per_m": {"La": 130, "Cu": 47, "S": 123}, "rms_displacement_along_one_axis_at_298_K_Å": {"La": 0.085, "Cu": 0.125, "S": 0.092}, "rms_displacement_along_one_axis_at_0_K_Å": {"La": 0.035, "Cu": 0.054, "S": 0.05}, "rms_displacement_by_axis_at_298_K_Å": {"La": {"c": 0.085, "perpendicular to c": 0.085}, "Cu": {"c": 0.123, "perpendicular to c": 0.126}, "S": {"c": 0.094, "perpendicular to c": 0.09}}}, "structure": {"cell": {"a": 6.753, "c": 20.017}, "sites": [["La", "6c", 0, 0, 0.1665], ["Cu", "18f", -0.0002, 0.3397, 0.6244], ["S", "18f", 0.0004, 0.3307, 0.4106]], "relaxed_in": "r²SCAN", "starting_structure": "a calculated one, made by putting other elements into a structure from the Materials Project or the Crystallography Open Database and relaxing it with the learned potential PET-OMat"}, "ground_state": {"method": "r²SCAN", "program": "dft", "energy_above_hull_meV_per_atom": 38, "magnetic_order": "none"}, "notes_on_the_results": {"notes": ["The optical frequencies at Γ are without the shift of the longitudinal modes, which takes none above the highest.", "The zone's boundary is listed only where a wave doubles the cell. The softest mode there has 47% of its kinetic energy on Cu, 33% on La and 19% on S, and moves the atoms mostly perpendicular to c."]}, "run_times": {"this_property": ["r²SCAN single point (14 atoms, 128 k-points): 22 s on 4 vCPUs (AMD EPYC).", "r²SCAN single point, 63 runs: from 14 s (14 atoms, 128 k-points) to 53 s (28 atoms, 64 k-points) on 16 vCPUs (AMD EPYC), summing to 37 min.", "r²SCAN DFPT permittivity and Born charges with their ground state (14 atoms, 4×4×4 k-mesh, further k-points of its own for the field's response): 38 s on 16 vCPUs (AMD EPYC).", "phonopy, phonon spectrum and thermal properties from given force constants (14 atoms): 5 s on 4 vCPUs (AMD EPYC).", "phonopy, phonon density of states from given force constants (14 atoms): 3 s on 4 vCPUs (AMD EPYC).", "phonopy, phonon dispersion from given force constants (14 atoms): 2 s on 4 vCPUs (AMD EPYC).", "Together these used 10 vCPU-hours."]}}